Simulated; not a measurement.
{"formula": "BaSr2MgSi2O8", "space_group": "P-3m1", "property": "Seebeck coefficient against doping and temperature", "of": {"carriers": "holes"}, "method": {"name": "Boltzmann equation at a constant relaxation time, on r²SCAN's bands with spin–orbit coupling", "program": "The DFT code and BoltzTraP2 26.3.1"}, "notes": ["BoltzTraP2 interpolated the bands from 131 k-points that symmetry leaves distinct, and misses further points near the edges by about 2 meV.", "Each mass is that of one parabolic band with as many holes and the same conductivity or Seebeck coefficient.", "The values without an axis are for grains of all orientations side by side.", "While one sign of carrier conducts, the coefficient depends on how the relaxation time changes with energy, and not on its length. The second set of values has scattering in proportion to the density of states, which in doped crystals missed measurements by more, nearly always falling short, and sometimes had the wrong sign.", "Doping only moves the Fermi level in the static crystal's bands, which is crude at 10²¹ per cm³. Phonon drag and polarons are left out, and whether the crystal can be so doped or so heated isn't calculated.", "The remaining notes are on the crystal's structure and ground state.", "The gap in r²SCAN is typically 20 to 30% too narrow, by our tests."], "caution": "Some of these results are doubtful; see the notes after them.", "values": {"net_doping_per_cm3": [1e+18, 1e+19, 1e+20, 1e+21], "seebeck_coefficient_microvolt_per_K": {"300 K": [745, 547, 351, 171], "600 K": [824, 626, 427, 232], "900 K": [861, 662, 464, 267]}, "seebeck_coefficient_with_scattering_by_density_of_states_microvolt_per_K": {"300 K": [661, 463, 271, 121], "600 K": [780, 582, 385, 200], "900 K": [831, 633, 435, 241]}, "seebeck_coefficient_by_axis_microvolt_per_K": {"a": {"300 K": [738, 540, 346, 177], "600 K": [846, 648, 450, 258], "900 K": [893, 695, 497, 300]}, "c": {"300 K": [748, 549, 353, 169], "600 K": [813, 614, 416, 218], "900 K": [842, 643, 445, 246]}}, "conductivity_over_relaxation_time_1e18_per_ohm_m_s": {"300 K": [0.0073, 0.073, 0.72, 6.6], "600 K": [0.0059, 0.059, 0.58, 5.6], "900 K": [0.0051, 0.051, 0.5, 4.9]}, "conductivity_over_relaxation_time_by_axis_1e18_per_ohm_m_s": {"a": {"300 K": [0.0034, 0.033, 0.33, 2.9], "600 K": [0.0029, 0.029, 0.29, 2.8], "900 K": [0.0028, 0.028, 0.28, 2.8]}, "c": {"300 K": [0.015, 0.15, 1.5, 14], "600 K": [0.012, 0.12, 1.2, 11], "900 K": [0.0095, 0.095, 0.95, 9.1]}}, "fermi_level_below_the_valence_band_top_eV": {"300 K": [-0.16, -0.1, -0.04, 0.04], "600 K": [-0.38, -0.26, -0.14, -0.01], "900 K": [-0.61, -0.43, -0.25, -0.07]}, "conductivity_mass_in_electron_masses": {"300 K": [3.8, 3.9, 3.9, 4.3], "600 K": [4.8, 4.8, 4.8, 5.0], "900 K": [5.6, 5.6, 5.6, 5.8]}, "seebeck_mass_in_electron_masses": {"300 K": [7.0, 7.0, 7.1, 7.4], "600 K": [6.5, 6.5, 6.4, 6.3], "900 K": [5.7, 5.7, 5.7, 5.6]}, "highest_power_factor_over_relaxation_time_1e10_W_per_m_K2_s": {"300 K": 19, "600 K": 30, "900 K": 35}, "doping_at_that_power_factor_per_cm3": {"300 K": 1e+21, "600 K": 1e+21, "900 K": 1e+21}, "seebeck_coefficient_at_that_power_factor_microvolt_per_K": {"300 K": 171, "600 K": 232, "900 K": 267}, "gap_of_these_bands_eV": 5.76}, "structure": {"cell": {"a": 5.495, "c": 7.02}, "sites": [["Ba", "1a", 0, 0, 0], ["Sr", "2d", "1/3", "2/3", 0.3381], ["Mg", "1b", 0, 0, 0.5], ["Si", "2d", "1/3", "2/3", 0.7706], ["O", "2d", "1/3", "2/3", 0.9988], ["O", "6i", 0.1751, 0.8249, 0.6771]], "relaxed_in": "r²SCAN", "starting_structure": "a calculated one from the Materials Project"}, "ground_state": {"method": "r²SCAN", "program": "dft", "energy_above_hull_meV_per_atom": 0, "magnetic_order": "none"}, "notes_on_the_results": {"notes": ["The bands have a gap of 5.76 eV, against a gap of 5.76 eV without spin–orbit coupling.", "Within 0.3 eV of their top, the valence bands have maxima at K (2 valleys), at A (one valley, 0.14 eV lower), at A (one valley, 0.16 eV lower) and at M (3 valleys, 0.20 eV lower). Valleys with a barrier of under 15 meV between them count as one.", "The highest power factor is sought among the dopings of 10¹⁷ to 10²¹ per cm³ that give the coefficient the carriers' own sign, and leave the Fermi level within 0.5 eV of the gap. At 300, 600 and 900 K it is still rising at one of those limits."], "on_the_method": {"known_error": "In our only tests with gaps over 1 eV in r²SCAN, on three oxides and TiCoSb, whose gaps reach 2.2 eV, it fell short of all 14 measured coefficients, typically by a third."}}, "run_times": {"this_property": ["r²SCAN+SOC single point with band energies, 3 runs (14 atoms, 72 k-points): from 11 s (bands at 18 k-points) to 34 s (bands at 115 k-points) on 16 vCPUs (AMD EPYC), summing to 59 s.", "BoltzTraP2, band interpolation and Boltzmann transport (14 atoms, 12 bands, 131 irreducible k-points): 6 s on 4 vCPUs (AMD EPYC).", "BoltzTraP2, band interpolation and search for valleys (14 atoms, 12 bands, 131 irreducible k-points): 3 s on 4 vCPUs (AMD EPYC).", "Together these used 16 vCPU-minutes."]}}